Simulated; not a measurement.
{"fragment": "SiH2I2", "formula": "SiH2I2", "covered_by": "N(CH3)2*, 6 in the cell, or 3.9 a nm²", "face": "TaSi₂(10-12)", "about": "Part of a network of reactions for the thermal atomic layer deposition of TaSi2 on itself. The slab was cut from the crystal at rev-vdW-DF2's lattice (a = 4.800, c = 6.586 Å), and is 7.6 Å thick, with its lowest 52% of atoms held and Si outermost. In rev-vdW-DF2 it had the lowest surface energy of 24 endings of 6 low-index faces that aren't polar, each in its smallest cell, at chemical potentials midway between those of the film's equilibria with its two neighbouring solids. In rev-vdW-DF2's tests of this slab with Cl, CO and an adatom, a finer k-mesh than the energies' moved an energy of adsorption by up to 0.009 eV (0.6%), a wider cell (where the site was the same) by 0.01 eV (0.7%), and more held layers by 0.06 eV (3.8%), where the percentages are of those energies' mean size.", "method": "Plane-wave PAW DFT in our DFT code. rev-vdW-DF2 made the structures and vibrations, from starts that learned potentials proposed, and r²SCAN+rVV10, optB88-vdW and RPBE are single points on those structures. optB88-vdW is close kin to rev-vdW-DF2, so their agreement shows little. RPBE has no dispersion, so it binds large fragments too weakly, to the slab and to each other. A star marks what is adsorbed. Energies are electronic, with no zero-point energy unless they say so. PET-MAD ran with D3 dispersion. The slab is Ta27Si60, with its lowest 45 atoms held, in a cell of 1.53 nm² by 27.5 Å, with a dipole correction. Its k-mesh is 2×2 shifted for structures and 3×3 shifted for energies, which are extrapolated from a Gaussian smearing of 0.2 eV. Each energy had a search for lower electronic states. rev-vdW-DF2's also tested for a magnet, and the other methods have spin only where it found one. In a bond or a structure the slab's atoms are marked (s) and the layer's (l), and z is from the slab's highest atom under the layer alone. Atoms count as bonded within 1.22 times the sum of their covalent radii plus 0.1 Å, and hollows of different stacking aren't told apart. Wavenumbers are with the slab held still, so by the reduced mass the stretch of a bond to one of its atoms is too low, by up to about half where that atom is much the lighter. The layer is held still too, so the stretch of a heavy atom's bond to one of its light atoms can be several times too low. The layer's copies are spectators, and whatever the equation names is added to them. Every structure has that same count, which stay whole on the slab but are arranged anew, and its energy is taken against the layer alone, as its own search arranged it, which needn't be the lowest way. What is added can squeeze the spectators into the rest of a small cell, which can cost more than on a wide face at this coverage. Only a metal atom that is added, bare or in a complex, may bond to spectators, and not if one of its ligands is their like. Any other bond to one counts as another species, and so as another step. Whether such a layer would form, or last at a process's temperature, isn't tested here.", "the_layer_alone_in_rev-vdW-DF2": {"copies_by_their_bonds": {"N to 1 Si and 1 Ta": 3, "N to 1 Si": 3}}, "known_errors": ["Against 9 binding energies of H, O and small molecules on Ru, Rh and Ir, derived from measurements, the mean absolute error was 0.33 eV (29% of the mean size) in rev-vdW-DF2, 0.49 (43%) in r²SCAN+rVV10, 0.33 (29%) in optB88-vdW and 0.29 (25%) in RPBE. In rev-vdW-DF2, all of them were too strong. RPBE's error is mostly that of NH₃ and two alkanes, which it binds too weakly or not at all. In rev-vdW-DF2, 7 differences between them of over 0.2 eV (0.61 on average) were 25% off, and 100% had the right sign. So rev-vdW-DF2 missed our pass mark (0.2 eV and 25%, with differences under 50% off and 85% right in sign). Trends between faces are barely tested. No measured case had a halogen, a precursor or a large ligand, or was on Mo or a compound.", "That check is of clean faces. Among spectators only two values were checked, water's binding among O on Ru and CO's barrier to burning among O on Rh (with 0.44 of a layer, against the measured 0.5), and the mean absolute error was 0.18 eV (20% of the mean size) in rev-vdW-DF2, 0.33 (37%) in r²SCAN+rVV10, 0.18 (21%) in optB88-vdW and 0.27 (30%) in RPBE. These are too few for a pass.", "A lower arrangement may exist. A fragment that is no step's reactant has seldom had such a start.", "Of 161 random states and tops on covered faces, a search twice as long from another seed found one lower by over 0.1 eV for 29 (18%), by 1.12 eV at most, and only a higher one for 25. It found one for 1 of the 2 that had none.", "In 14 random cases with no spin in the narrower cells, VASP's r²SCAN+rVV10 gave the saddles' heights over their two ends within 0.008 eV of this program's on average (1.0% of their mean size), and 0.04 eV at worst."], "search": "The learned potential PET-MAD relaxed 56 starts, and then 32 changes to the lowest. The starts brought the free molecule down onto the layer or into a hole in it, or took its poses from the clean face, so a lower form may lie behind a barrier. Some were set aside, as it broke up (17 starts); it bonded to a spectator (4 starts). Another learned potential relaxed the lowest again. DFT relaxed 5 of the proposed structures.", "reaction": "SiH2I2(g) → SiH2I2*", "its_energy_eV": {"covered": {"rev-vdW-DF2": -0.39, "r²SCAN+rVV10": -0.43, "optB88-vdW": -0.54, "RPBE": 0.27, "range": "0.81 eV, 199% of their mean size (0.15 eV without RPBE)", "signs": "differ, but only by RPBE's"}, "clean": {"rev-vdW-DF2": -1.16, "r²SCAN+rVV10": -1.15, "optB88-vdW": -1.14, "RPBE": 0.06}}, "rise_from_the_clean_face_eV": {"rev-vdW-DF2": 0.77, "r²SCAN+rVV10": 0.72, "optB88-vdW": 0.61, "RPBE": 0.21, "range": "0.56 eV, 97% of their mean size (0.16 eV without RPBE)", "signs": "agree"}, "in_rev-vdW-DF2": {"bonded": "it lies clear of the slab", "bonded_on_the_clean_face": "I to 1 Si and 1 Ta; Si to 1 Si; I to 1 Ta", "bonds_to_the_slab_Å": "none, and the nearest contact is 4.84 Å", "own_bonds_Å": {"I1–Si2": 2.45, "Si2–H3": 1.49, "Si2–H4": 1.49, "Si2–I5": 2.45}, "bader_charge_e": 0.03, "bader_charges_e": {"I1": -0.49, "Si2": 2.28, "H3": -0.62, "H4": -0.62, "I5": -0.51}, "work_function_eV": {"the_layer_alone": 3.4, "with_it": 3.41}, "wavenumbers_cm-1": "13 20 21 22 26 53 82 311 378 475 643 763 896 2174 2197", "to_the_nearest_spectators_Å": ["I1–H(l) 3.24", "I1–H(l) 3.30", "I1–H(l) 3.39"], "structure_Å": "I1 0.00 0.00 4.32; Si2 -1.62 -1.47 5.44; H3 -2.82 -1.59 4.57; H4 -1.95 -0.87 6.76; I5 -0.73 -3.72 5.82; H(l) 2.88 0.89 3.12; H(l) -0.12 -2.44 2.10; H(l) -2.78 -0.03 2.39"}, "notes": ["SiH2I2* is bound differently on the clean face (I to 1 Si and 1 Ta; Si to 1 Si; I to 1 Ta), so the two faces' values are of unlike states."], "doubts": ["Some of these results are doubtful; see the notes after them."], "notes_on_the_results": {"doubts": ["In rev-vdW-DF2 1 of 5 starts of SiH2I2* didn't stay as they were. The lowest of those became SiHI* + H* + I*, 0.29 eV below the given state, which may be short-lived.", "On PET-MAD 21 of 56 starts of SiH2I2* broke up, so it may split where it reaches the slab, as most of those starts put it in a ready hole in the layer. Its state is only the lowest that stayed whole.", "In rev-vdW-DF2 3 of 5 starts of SiH2I2* on the clean face didn't stay as they were. The lowest of those became SiHI* + H* + I*, 0.74 eV below the given state, which may be short-lived.", "On PET-MAD 26 of 112 starts of SiH2I2* on the clean face broke up, so it may split as it lands. Its state is only the lowest that stayed whole."]}, "run_times": ["a search for a fragment's layers with the learned potential PET-MAD (195 atoms): 5,855 s on 16 vCPUs (Intel Xeon).", "anneals by molecular dynamics, and relaxations with a learned potential, and not DFT (141 atoms): 106 s on one shared H100.", "relaxations with a learned potential, and not DFT, 2 runs (141 to 146 atoms): 1 to 3 s each on one shared H100.", "rev-vdW-DF2 relaxation of a slab in our DFT code, 9 runs (141 to 146 atoms): 194 to 2,222 s each on 16 vCPUs (AMD EPYC, Intel Xeon).", "rev-vdW-DF2 single point on a slab in our DFT code, with a search for lower electronic states, 6 runs (141 to 146 atoms): 39 to 672 s each on 16 vCPUs (AMD EPYC, Intel Xeon).", "a search for a fragment's poses with the learned potential PET-MAD (92 atoms): 1,098 s on 16 vCPUs (AMD EPYC).", "a search for a fragment's poses among spectators with the learned potential PET-MAD (146 atoms): 1,873 s on 16 vCPUs (AMD EPYC).", "r²SCAN+rVV10 single point on a slab in our DFT code, with a search for lower electronic states, 4 runs (141 to 146 atoms): 226 to 370 s each on 16 vCPUs (AMD EPYC).", "optB88-vdW single point on a slab in our DFT code, with a search for lower electronic states, 4 runs (141 to 146 atoms): 81 to 355 s each on 16 vCPUs (AMD EPYC, Intel Xeon).", "RPBE single point on a slab in our DFT code, with a search for lower electronic states, 4 runs (141 to 146 atoms): 68 to 222 s each on 16 vCPUs (AMD EPYC, Intel Xeon).", "rev-vdW-DF2 force constants of an adsorbate by finite differences in our DFT code (146 atoms): 1,470 s on 16 vCPUs (Intel Xeon).", "rev-vdW-DF2 relaxation with a molecule's height held in our DFT code, with the learned potential PET-MAD choosing the steps (146 atoms): 260 s on 16 vCPUs (Intel Xeon)."]}